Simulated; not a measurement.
{"formula": "MnF2", "space_group": "P4_2/mnm", "property": "the electronic and static permittivities, Born charges and optical vibrations at Γ", "method": {"name": "the dielectric response, starting from the crystal as relaxed in r²SCAN", "program": "our DFT code", "run_in": "r²SCAN, with HSE06's ε∞", "as_run": ["Our DFT code calculated the vibrations at Γ and the Born charges in r²SCAN, from the forces and the Berry phases with atoms moved, for the relaxed crystal, in its magnetic order. Perturbation theory here doesn't take that functional with spin, so the electronic permittivity is HSE06's, on the same structure. In our tests HSE06's electronic permittivity was 5% below the measured one in MnO, and 7 to 25% below PBEsol+U's in four oxides."], "by_quantity": ["birefringence: HSE06, on the structure from r²SCAN, of the electrons alone, at long wavelengths; in size", "electronic permittivity: HSE06, on the structure from r²SCAN", "refractive index: HSE06, on the structure from r²SCAN, of the electrons alone, at long wavelengths"], "in_general": "Perturbation theory gives the electronic permittivity and, except in most magnets, the Born charges. Where it can't take the ground state's functional, another stands in. Harmonic vibrations give the ions' part. Against measurements, r²SCAN's electronic permittivity was typically 5% off (HSE06's 2%), at worst 31% high or 66% low, and the top frequency 3%. Across 120 crystals, r²SCAN's static permittivity was typically 4% off below 20, and 21% above. Our DFT code gives the electrons' response and force constants. A repeat uses VASP. Our own scripts take slopes where runs give only forces or Berry phases, impose symmetry and sum rules, find the modes, and apply Gonze and Lee's formulas."}, "notes": ["Our DFT code calculated the vibrations at Γ and the Born charges in r²SCAN, from the forces and the Berry phases with atoms moved, for the relaxed crystal, in its magnetic order. Perturbation theory here doesn't take that functional with spin, so the electronic permittivity is HSE06's, on the same structure. In our tests HSE06's electronic permittivity was 5% below the measured one in MnO, and 7 to 25% below PBEsol+U's in four oxides."], "values": {"electronic_permittivity": "2.29 (in HSE06, on the structure from r²SCAN)", "static_permittivity": 7.6, "refractive_index": "1.514 (in HSE06, on the structure from r²SCAN)", "birefringence": "0.026 (in HSE06, on the structure from r²SCAN)", "lowest_optical_vibration_at_Γ_in_cm⁻¹": "50 (in r²SCAN)", "highest_vibration_at_Γ_without_the_longitudinal_shift_in_cm⁻¹": "476 (in r²SCAN)", "highest_vibration_at_Γ_with_the_longitudinal_shift_in_cm⁻¹": 506}, "structure": {"cell": {"a": 4.867, "c": 3.294}, "sites": [["Mn", "2a", 0, 0, 0], ["F", "4f", 0.3038, 0.3038, 0]], "relaxed_in": "r²SCAN", "starting_structure": "a measured one from the Crystallography Open Database"}, "notes_on_the_results": {"notes": ["Electronic permittivity ε∞, with the ions held: 2.26 in the plane of a and b and 2.34 along c, with a mean of 2.29. Well below the gap and above the vibrations, the mean gives a refractive index of 1.514, and the birefringence is 0.026, with the higher index for a field along c.", "Born charges in e, as means over directions: Mn +2.38 (principal values +2.11, +2.48 and +2.56), F −1.19 (principal values −1.60, −1.28 and −0.70).", "Static permittivity, with the ions free and the cell held: 7.86 in the plane of a and b and 7.08 along c, with a mean of 7.60. Of the 5.31 that the ions add to the mean, 2.52 comes from the vibration at 151 cm⁻¹ (kinetic energy 75% F and 25% Mn), 1.58 from that at 279 cm⁻¹ (59% F and 41% Mn) and 1.18 from that at 363 cm⁻¹ (82% F and 18% Mn). The polar vibrations' mean frequency, weighted by what each adds and taken over inverse squares, is 195 cm⁻¹.", "Optical vibrations at Γ, without the longitudinal shift, in cm⁻¹: 50, 116, 151* (×2), 218, 232 (×2), 256* (×2), 279*, 321, 328, 363* (×2), 476. Those marked * are infrared-active. The lowest one's kinetic energy is 100% F, and the highest one's 100% F. With the field that a long polar wave brings, the highest frequency in any direction is 506 cm⁻¹, and that vibration's kinetic energy is 69% F and 31% Mn.", "For comparison, the crystal was relaxed again and calculated wholly in PBEsol, with a U of 3.9 eV on Mn. Its volume there is 1.9% larger. That gives a mean electronic permittivity of 2.48 and a static one of 7.83, with the lowest vibration at 53 cm⁻¹."]}, "run_times": {"this_calculation": ["Our DFT code, r²SCAN finite-difference Γ-point phonons with their ground state (6 atoms, 175 k-points, spin-polarised): 41 s on 16 vCPUs (Intel Xeon).", "Our DFT code, r²SCAN single point with Berry-phase polarisation, 6 runs (6 atoms, 175 k-points, spin-polarised): 10 to 36 s each on 4 vCPUs (AMD EPYC), summing to 1.8 min.", "Our DFT code, HSE06 single point (6 atoms, 45 k-points, spin-polarised): 16 s on 16 vCPUs (Intel Xeon).", "Our DFT code, HSE06 DFPT permittivity and Born charges with their ground state (6 atoms, 45 k-points, 96-point k-mesh for the field's response in a reduced basis, 36-point k-mesh for the exact exchange in that response, spin-polarised): 17 min on 16 vCPUs (Intel Xeon).", "Our DFT code, PBEsol+U single point, 2 runs (6 atoms, spin-polarised): 8 s (175 k-points) and 36 s (448 k-points) on 4 vCPUs (Intel Xeon).", "Our DFT code, PBEsol+U relaxation (6 atoms, 175 k-points, spin-polarised, 6 steps): 25 s on 4 vCPUs (Intel Xeon).", "Our DFT code, PBEsol+U single point with band energies, 2 runs (6 atoms, 448 k-points, spin-polarised): 9 s (bands at 39 k-points) and 21 s (bands at 141 k-points) on 4 vCPUs (Intel Xeon).", "Our DFT code, PBEsol+U DFPT Γ-point phonons, permittivity and Born charges with their ground state (6 atoms, 175 k-points, spin-polarised): 97 s on 16 vCPUs (Intel Xeon).", "Together these used 5.4 vCPU-hours."]}}